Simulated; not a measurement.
{"formula": "Y6NiSi2S14", "space_group": "P3", "property": "electric field gradients and quadrupole couplings", "method": {"name": "r²SCAN", "program": "our DFT code", "known_error": "In our tests on 74 crystals, none a known magnet or with a U, 83 quadrupole couplings lay typically 10% from the measured ones, but small ones can be far off, and in four salts with nearly degenerate d orbitals Fe's Mössbauer splittings were mostly 1.6 to 3 times too large."}, "notes": ["The gradients are for atoms at rest. Vzz is the tensor's principal value of largest size. A coupling is the size of eQVzz/h, for the isotope's tabulated quadrupole moment Q (Stone, IAEA, INDC(NDS)-0833, 2021). A site's number counts its element's sites in the structure's order.", "The gradient at Ni is less sure than the known error says. In our repeats of gradients over 0.3 × 10²¹ V/m² that passed our other checks, our DFT code's and VASP's sizes differed by over a quarter at 17 of 48 sites of Ni and 12 of 44 of Ir, against 4% of all others.", "The gradients are those of the magnetic state, whose order, uneven filling of the orbitals or slight distortion can give a site a gradient or an asymmetry that the structure's symmetry forbids. Where it makes a site's atoms differ, the largest is given. An NQR line leaves out the hyperfine field of that order, which would split it.", "The remaining notes are on the crystal's structure and ground state.", "r²SCAN can choose the wrong magnetic order, or give one to a crystal that really has none."], "caution": "Some of these results are doubtful; see the notes after them.", "structure": {"cell": {"a": 9.803, "c": 5.69}, "sites": [["Y", "3d", 0.1309, 0.3555, 0], ["Y", "3d", 0.3572, 0.2266, 0.4992], ["Ni", "1a", 0, 0, 0.2883], ["Si", "1b", "1/3", "2/3", 0.41], ["Si", "1c", "2/3", "1/3", 0.9167], ["S", "1b", "1/3", "2/3", 0.7787], ["S", "1c", "2/3", "1/3", 0.285], ["S", "3d", 0.0898, 0.2456, 0.5212], ["S", "3d", 0.1052, 0.5818, 0.2625], ["S", "3d", 0.2426, 0.1508, 0.0491], ["S", "3d", 0.5222, 0.1053, 0.769]], "relaxed_in": "r²SCAN", "starting_structure": "a guess, made by putting other elements into another crystal's structure, and relaxing or resizing it with learned potentials"}, "values": {"sites": {"Y1": {"Vzz_1e21_V_per_m2": -5.33, "asymmetry": 0.86}, "Y2": {"Vzz_1e21_V_per_m2": -6.24, "asymmetry": 0.71}, "Ni": {"Vzz_1e21_V_per_m2": 0.79, "asymmetry": 0.0, "isotope": "61Ni", "quadrupole_coupling_size_MHz": 3.11, "highest_NQR_line_MHz": 1.56}, "Si1": {"Vzz_1e21_V_per_m2": -0.8, "asymmetry": 0.0}, "Si2": {"Vzz_1e21_V_per_m2": -0.94, "asymmetry": 0.0}, "S1": {"Vzz_1e21_V_per_m2": 9.06, "asymmetry": 0.0, "Vzz_axis": "along c (towards a neighbouring Si)", "isotope": "33S", "quadrupole_coupling_size_MHz": 15.2, "highest_NQR_line_MHz": 7.6}, "S2": {"Vzz_1e21_V_per_m2": 9.34, "asymmetry": 0.0, "Vzz_axis": "along c (towards a neighbouring Si)", "isotope": "33S", "quadrupole_coupling_size_MHz": 15.7, "highest_NQR_line_MHz": 7.84}, "S3": {"Vzz_1e21_V_per_m2": 4.65, "asymmetry": 0.45, "Vzz_axis": "at 16° to its shortest bond (to Ni)", "isotope": "33S", "quadrupole_coupling_size_MHz": 7.81, "highest_NQR_line_MHz": 4.04}, "S4": {"Vzz_1e21_V_per_m2": 9.68, "asymmetry": 0.14, "Vzz_axis": "towards a neighbouring Si", "isotope": "33S", "quadrupole_coupling_size_MHz": 16.2, "highest_NQR_line_MHz": 8.15}, "S5": {"Vzz_1e21_V_per_m2": 4.09, "asymmetry": 0.56, "Vzz_axis": "towards a neighbouring Ni", "isotope": "33S", "quadrupole_coupling_size_MHz": 6.86, "highest_NQR_line_MHz": 3.6}, "S6": {"Vzz_1e21_V_per_m2": 9.52, "asymmetry": 0.21, "Vzz_axis": "towards a neighbouring Si", "isotope": "33S", "quadrupole_coupling_size_MHz": 16.0, "highest_NQR_line_MHz": 8.05}}}, "ground_state": {"method": "r²SCAN", "program": "our DFT code", "energy_above_hull_meV_per_atom": 0, "magnetic_order": "ferromagnetic", "kind_of_order_is_decided_in_this_method": false}, "notes_on_the_results": {"notes": ["By Löwdin's projections, S2's p orbital along the axis of Vzz holds 1.37 electrons, and the two across it 1.69 each on average; S4's p orbital along the axis of Vzz holds 1.38 electrons, and the two across it 1.66 each on average; S6's p orbital along the axis of Vzz holds 1.38 electrons, and the two across it 1.67 each on average. These counts move charge from anions to cations, so they compare only between sites with like neighbours, and to about 0.03 electron. In our tests such counts followed large changes of a gradient, but not always those of about 10%.", "Where the asymmetry is near 1, Vzz's sign and axis say little.", "The remaining notes are on the crystal's structure and ground state.", "The magnetic order is undecided, since the lowest states are too close to rank with confidence.", "The gap depends on the order: in r²SCAN and on the same k-points, another state, with opposed spins and no net moment, has a gap that is 0.06 eV wider.", "Without a U, the gap in r²SCAN of a compound with moments on an open d shell can be several times too narrow."]}, "run_times": {"this_property": ["Our DFT code, r²SCAN single point with electric field gradients (23 atoms, 112 k-points, spin-polarised): 49 s on 16 vCPUs (AMD EPYC).", "Our DFT code, r²SCAN single point (23 atoms, 112 k-points, spin-polarised): 71 s on 16 vCPUs (AMD EPYC).", "Together these used 32 vCPU-minutes."]}}